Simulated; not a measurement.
{"formula": "BaCa3Zn2", "space_group": "P4mm", "property": "surface energy and work function", "of": {"face": "(1 0 0)", "termination": "half a plane of Ca2Zn, with BaCaZn at 1.90 Å beneath it as cut"}, "method": {"name": "r²SCAN on a slab", "program": "dft", "known_error": "In our r²SCAN tests, work functions were 0.2 eV too low on average and up to 0.7 (37 faces of 16 crystals), and five elements' mean surface energies within 21% of measurement; compounds' are untested."}, "notes": ["The surface stress is rough: in our test on one face of a metal, it went from 0.8 to 1.9 N/m with the mesh and the thickness.", "The cut leaves half of one plane on each side, and a face that ends in a whole plane can have very different values.", "The cut breaks 11.5 Ca–Zn (3.12 to 3.21 Å), 9.6 Ca–Ca (3.80 to 3.99 Å), 3.8 Ba–Ca (4.42 Å), 3.8 Ba–Zn (3.46 Å) and 1.9 Ba–Ba (3.80 Å) bonds per nm², for the two new faces together.", "The slab is bare and stoichiometric. A learned potential (PET-OMat) chose its cut and starting positions, from which r²SCAN relaxed it, with its middle held. A reconstruction may have been missed, and no other thickness was tried."], "structure": {"cell": {"a": 3.804, "c": 13.717}, "sites": [["Ba", "1a", 0, 0, 0], ["Ca", "1a", 0, 0, 0.2744], ["Ca", "1b", 0.5, 0.5, 0.4896], ["Ca", "1b", 0.5, 0.5, 0.7446], ["Zn", "1a", 0, 0, 0.6174], ["Zn", "1b", 0.5, 0.5, 0.1588]], "relaxed_in": "r²SCAN", "starting_structure": "a calculated one from the Open Quantum Materials Database", "slab": {"atoms": 48, "thickness_A": 15.2, "surface_cell": {"a": 3.8, "b": 27.43, "gamma": 90.0}}}, "values": {"surface_energy_J_per_m2": 0.68, "work_function_eV": 2.91, "tensile_surface_stress_averaged_over_directions_N_per_m": 0.2, "outer_atoms_move_out_from_slab_middle_A": {"Ca": -0.19, "Zn": -0.12}}, "ground_state": {"method": "r²SCAN", "program": "dft", "energy_above_hull_meV_per_atom": 22, "magnetic_order": "none"}, "notes_on_the_results": {"notes": ["Relaxing forms new Ca–Zn bonds of 3.42 Å in place of severed ones.", "Another cut of this face gives 0.7 J/m², as the mean of its two sides."]}, "run_times": {"this_property": ["The learned potential PET-OMat, first guess at the structure, which DFT may not use (6 atoms): 8 s on 4 vCPUs (Intel Xeon).", "The learned potential PET-OMat, screening and relaxations of candidate slabs, 3 runs (at most 112 atoms): from 34 s (1 face) to 2.4 min (14 faces) on 16 vCPUs (Intel Xeon), summing to 3.9 min.", "r²SCAN relaxation in a fixed cell (6 atoms, 100 k-points, cell with vacuum, 4 steps): 33 s on 4 vCPUs (Intel Xeon).", "r²SCAN relaxation in a fixed cell, 4 runs (cell with vacuum, 5 steps): from 54 s to 2.2 min (both of those: 24 atoms, 30 k-points) on 16 vCPUs, summing to 6.3 min.", "r²SCAN single point, 4 runs (6 atoms): from 38 s (225 k-points, cell with vacuum) to 2.1 min (1,080 k-points) on 4 vCPUs (Intel Xeon), summing to 5.2 min.", "r²SCAN single point, 5 runs: from 23 s (12 atoms, 540 k-points) to 2.0 min (24 atoms, 60 k-points, cell with vacuum) on 16 vCPUs, summing to 6.4 min.", "Together these used 4.8 vCPU-hours.", "These runs were for 5 cuts of its faces together."]}}